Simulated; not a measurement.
{"formula": "Sc7Pt2S2", "space_group": "Imm2", "property": "relaxed structure and formation energy", "method": {"name": "r²SCAN", "program": "dft", "known_error": "On alloys and other crystals with few anions or none in our tests, it missed measured formation enthalpies by 0.05 eV per atom and volumes by 1.5% on average. Its competing phases and elements may have used any of our builds. Put on one zero, their energies agreed within 0.13 meV per atom in nine of ten, but about one magnetic run in fifty ended in another state."}, "notes": ["A learned potential took the relaxation's first steps, and DFT finished it. No distortion of lower symmetry was looked for, except any that an order of spins or orbitals brings, so the crystal may be unstable against one.", "The values with spin–orbit coupling rest on a further run, with no atom moved and the spins started along c. All the others leave it out.", "The hull is built from a list of measured and predicted phases of these elements, in the same method. Most of those were relaxed by a learned potential and then loosely by DFT, which in a few left the potential's cell as it was.", "In our tests the cohesive energies of 22 transition metals missed by 0.4 eV per atom on average, and a compound carries its elements' errors in proportion.", "The states at the Fermi level are averaged over about 0.1 eV.", "A label such as Sc1 counts that element's sites, in the structure's order.", "The formation energy is relative to hcp Sc (ferromagnetic in r²SCAN, unlike the real metal; the moments lower that metal by about 40 meV per Sc atom), fcc Pt and orthorhombic S₈.", "Our list of phases has no other structure of this formula, so none was compared."], "caution": "Some of these results are doubtful; see the notes after them.", "values": {"formation_energy_eV_per_atom": -1.31, "energy_above_hull_meV_per_atom": 33, "cohesive_energy_eV_per_atom": 5.44, "band_gap_eV": 0.0, "states_at_fermi_level_per_eV_per_atom": 0.74, "unenhanced_sommerfeld_coefficient_mJ_per_K2_per_mol_of_atoms": 1.74, "density_g_per_cm3": 5.89, "volume_Å3_per_atom": 19.69, "magnetic_order": "ferromagnetic", "kind_of_order_is_decided_in_this_method": false, "net_moment_μB_per_formula_unit": 0.5, "formation_energy_with_spin_orbit_eV_per_atom": -1.312, "band_gap_with_spin_orbit_eV": 0.0, "dimensions_of_bonding": 3, "is_polar": true, "nearest_neighbours_Å": {"Sc–Pt": 2.64, "Sc–S": 2.67}, "neighbours": {"Sc1": "3 S (2 at 2.79 and 1 at 3.04 Å), 10 Sc (4 at 3.23, 4 at 3.38 and 2 at 3.63 Å) and 2 Pt at 3.37 Å", "Sc2": "3 S (1 at 2.67 and 2 at 2.77 Å), 2 Pt at 2.72 Å and 10 Sc at 3.15 to 3.81 Å", "Sc3": "3 Pt (2 at 2.64 and 1 at 2.82 Å), 1 S at 2.71 Å and 10 Sc at 3.15 to 3.63 Å", "Sc4": "2 S at 2.70 Å, 3 Pt (2 at 2.77 and 1 at 3.36 Å) and 11 Sc at 3.28 to 3.74 Å", "Pt": "9 Sc (7 at 2.64 to 2.82 and 2 at 3.36 to 3.37 Å)", "S1": "7 Sc (2 at 2.67, 4 at 2.70 and 1 at 3.04 Å)", "S2": "8 Sc (2 at 2.71, 4 at 2.77 and 2 at 2.79 Å)"}, "shortest_distances_of_other_pairs_Å": {"Pt–Pt": 3.63}, "lowest_mixture_of_other_formulas": [{"formula": "Sc2Pt", "space_group": "Pnma", "share_of_atoms": 0.545, "formation_energy_eV_per_atom": -1.047, "structure_is_from": "the Materials Project"}, {"formula": "ScS", "space_group": "P6_3/mmc", "share_of_atoms": 0.364, "formation_energy_eV_per_atom": -2.123, "structure_is_by_analogy": true}, {"formula": "Sc", "share_of_atoms": 0.091}], "energy_above_that_mixture_meV_per_atom": 33}, "structure": {"cell": {"a": 3.635, "b": 13.852, "c": 8.605}, "sites": [["Sc", "2a", 0, 0, 0], ["Sc", "4d", 0, 0.1169, 0.4002], ["Sc", "4d", 0, 0.3214, 0.6178], ["Sc", "4d", 0, 0.3688, 0.2447], ["Pt", "4d", 0, 0.2378, 0.9166], ["S", "2a", 0, 0, 0.6466], ["S", "2b", 0, 0.5, 0.7462]], "relaxed_in": "r²SCAN", "before_relaxation": {"source": "a calculated one, made by putting other elements into a structure from the Materials Project or the Crystallography Open Database and relaxing it with the learned potential PET-OMat", "space_group": "Imm2", "cell": {"a": 3.632, "b": 13.906, "c": 8.63}, "sites": [["Sc", "2a", 0, 0, 0], ["Sc", "4d", 0, 0.1146, 0.3991], ["Sc", "4d", 0, 0.3207, 0.6145], ["Sc", "4d", 0, 0.3709, 0.2406], ["Pt", "4d", 0, 0.2379, 0.9109], ["S", "2a", 0, 0, 0.6459], ["S", "2b", 0, 0.5, 0.7418]]}}, "notes_on_the_results": {"notes": ["Through its 1 to 3 S, each Sc shares a face with 0 to 1 Sc, edges with 0 to 2 Sc, and corners with 7 to 16 Sc (Sc–S–Sc 70 to 144°). That count leaves out Pt.", "The magnetic order is undecided, since the lowest states are too close to rank with confidence. DFT often gives a metal weak moments that the real one lacks, so this one's may not be real.", "Its states at the Fermi level have no value with spin–orbit coupling, since the ground state and the further runs with it and without it don't all have the same net moment, which may or may not be the coupling's doing."]}, "run_times": {"relaxation_and_ground_state": ["The learned potential PET-MAD, first guess at the structure, which DFT may not use (11 atoms): 13 s on 4 vCPUs (AMD EPYC).", "r²SCAN single point, 7 runs (11 atoms): from 18 s (40 k-points, spin-polarised) to 43 s (160 k-points, spin-polarised, light settings) on 4 vCPUs (AMD EPYC), summing to 3.8 min.", "r²SCAN single point, 5 runs (spin-polarised): from 19 s (11 atoms, 160 k-points, light settings) to 70 s (22 atoms, 96 k-points, light settings) on 16 vCPUs (AMD EPYC), summing to 3.9 min.", "r²SCAN relaxation (11 atoms, 216 k-points, spin-polarised, 5 steps): 51 s on 16 vCPUs (AMD EPYC).", "r²SCAN single point with band energies (11 atoms, 432 k-points, bands at 205 k-points, spin-polarised): 93 s on 16 vCPUs (AMD EPYC).", "r²SCAN single point with density of states, 2 runs (11 atoms, 128 k-points, 1,024-point k-mesh for the density of states, spin-polarised): 43 to 52 s each on 16 vCPUs (AMD EPYC).", "r²SCAN+SOC single point with density of states (11 atoms, 128 k-points, 1,024-point k-mesh for the density of states): 1.9 min on 16 vCPUs (AMD EPYC).", "Together these used 2.9 vCPU-hours."]}}